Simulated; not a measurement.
{"formula": "Rb5AuOBr2", "space_group": "Cmcm", "property": "electric field gradients and quadrupole couplings", "method": {"name": "r²SCAN+rVV10", "program": "dft", "known_error": "These runs use's own PAW data, which differ from the ground state's."}, "notes": ["The gradients are for atoms at rest. Vzz is the tensor's principal value of largest size. A coupling is the size of eQVzz/h, for the isotope's tabulated quadrupole moment Q (Stone, IAEA, INDC(NDS)-0833, 2021). A site's number counts its element's sites in the structure's order.", "Spin–orbit coupling is left out, which can move the gradients at and beside Au. In our tests it moved some heavy elements' by next to nothing, and Bi's in Bi₂Se₃ by over half.", "The remaining notes are on the crystal's structure and ground state.", "In our tests on compounds of Rh, Ir, Pd, Pt or Au with oxygen or a halogen, the gap in r²SCAN+rVV10 was typically 30 to 50% narrower than HSE06's, which may itself be too wide."], "caution": "Some of these results are doubtful; see the notes after them.", "values": {"sites": {"Rb1": {"Vzz_1e21_V_per_m2": 3.55, "asymmetry": 0.34, "isotope": "87Rb", "quadrupole_coupling_size_MHz": 11.5, "highest_NQR_line_MHz": 5.84}, "Rb2": {"Vzz_1e21_V_per_m2": -9.15, "asymmetry": 0.61, "isotope": "87Rb", "quadrupole_coupling_size_MHz": 29.6, "highest_NQR_line_MHz": 15.7}, "Rb3": {"Vzz_1e21_V_per_m2": -11.8, "asymmetry": 0.45, "isotope": "87Rb", "quadrupole_coupling_size_MHz": 38.1, "highest_NQR_line_MHz": 19.7}, "Rb4": {"Vzz_1e21_V_per_m2": 7.05, "asymmetry": 0.94, "isotope": "87Rb", "quadrupole_coupling_size_MHz": 22.7, "highest_NQR_line_MHz": 12.9}, "Au": {"Vzz_1e21_V_per_m2": -6.97, "asymmetry": 0.19, "Vzz_axis": "along a", "isotope": "197Au", "quadrupole_coupling_size_MHz": 92.1, "highest_NQR_line_MHz": 46.4}, "O": {"Vzz_1e21_V_per_m2": -0.75, "asymmetry": 0.69, "isotope": "17O", "quadrupole_coupling_size_MHz": 0.467, "highest_NQR_line_MHz": 0.13}, "Br": {"Vzz_1e21_V_per_m2": -2.75, "asymmetry": 0.89, "isotope": "79Br", "quadrupole_coupling_size_MHz": 20.5, "highest_NQR_line_MHz": 11.5}}}, "structure": {"cell": {"a": 4.286, "b": 22.273, "c": 12.979}, "sites": [["Rb", "4a", 0, 0, 0], ["Rb", "4c", 0, 0.1434, 0.25], ["Rb", "4c", 0, 0.3841, 0.25], ["Rb", "8f", 0, 0.2288, 0.6135], ["Au", "4c", 0, 0.9942, 0.25], ["O", "4c", 0, 0.2644, 0.25], ["Br", "8f", 0, 0.3747, 0.5236]], "relaxed_in": "r²SCAN+rVV10", "starting_structure": "a calculated one from the Alexandria database"}, "ground_state": {"method": "r²SCAN+rVV10", "program": "dft", "energy_above_hull_meV_per_atom": 67, "magnetic_order": "none"}, "notes_on_the_results": {"notes": ["By Löwdin's projections in the DFT code, Au's d orbitals hold 9.96 electrons, and dxy + dx²−y² − (dxz + dyz)/2 − dz² is −0.01, with z along the axis of Vzz. These counts move charge from anions to cations, so they compare only between sites with like neighbours, and to about 0.03 electron. A positive imbalance makes Vzz more positive, but uneven p orbitals, which aren't counted, often outweigh it.", "The gradient at Au is less sure than the known error says. Those of linear gold(I) were 11 to 38% too small, and those of square-planar gold(III) up to 1.9 mm/s off, most of all where the measured one is near zero.", "Where the asymmetry is near 1, Vzz's sign and axis say little."]}, "run_times": {"this_property": ["r²SCAN+rVV10 single point with electric field gradients (18 atoms, 81 k-points): 52 s on 4 vCPUs (Intel Xeon).", "r²SCAN+rVV10 single point (18 atoms, 81 k-points): 23 s on 16 vCPUs (Intel Xeon).", "Together these used 9.6 vCPU-minutes."]}}